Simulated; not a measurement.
{"formula": "Ag5(BF4)2F4", "space_group": "P-1", "property": "refractive index and optical absorption", "method": {"name": "r²SCAN by independent particles, moved to HSE06's gap, without excitons, local fields, phonons or spin–orbit coupling", "program": "dft", "known_error": "We have no test on magnets, and in our tests on 54 other crystals with direct gaps over 1.2 eV, it missed the refractive index measured below the gap by 3% on average."}, "notes": ["The onsets share the error of HSE06's gap. We have no test on such magnets, and in our tests on 44 magnetic insulators of 3d metals HSE06 missed the measured gap by 0.7 eV on average.", "The remaining notes are on the crystal's structure and ground state.", "r²SCAN can choose the wrong magnetic order, or give one to a crystal that really has none."], "caution": "Some of these results are doubtful; see the notes after them.", "values": {"refractive_index_at_long_wavelengths": 1.74, "electronic_permittivity": 3.01, "refractive_index_at_589_nm": 2.12, "refractive_index_at_589_nm_by_polarisation": {"at 40° from a": 1.78, "at 17° from b": 2.16, "at 23° from c": 2.38}, "birefringence_at_long_wavelengths": 0.179, "birefringence_at_589_nm": 0.599, "abbe_number": null, "onset_of_direct_absorption_at_1_per_μm_eV": 2.23, "onset_above_band_gap_eV": 0.03, "onset_of_direct_absorption_at_10_per_μm_eV": 2.23, "direct_absorption_at_589_nm_per_μm": 0, "efficiency_of_an_ideal_solar_cell_0.5_μm_thick_by_direct_absorption_percent": 17.0}, "structure": {"cell": {"a": 6.664, "b": 6.765, "c": 6.704, "alpha": 64.77, "beta": 68.29, "gamma": 71.3}, "sites": [["Ag", "1a", 0, 0, 0], ["Ag", "2i", 0.0849, 0.3416, 0.3177], ["Ag", "2i", 0.4454, 0.7853, 0.1844], ["B", "2i", 0.388, 0.7419, 0.6865], ["F", "2i", 0.0716, 0.7107, 0.2816], ["F", "2i", 0.2335, 0.8698, 0.5604], ["F", "2i", 0.193, 0.148, 0.0657], ["F", "2i", 0.2972, 0.5678, 0.8736], ["F", "2i", 0.4407, 0.8747, 0.765], ["F", "2i", 0.4206, 0.3482, 0.4526]], "relaxed_in": "r²SCAN", "starting_structure": "a calculated one from the Alexandria database"}, "ground_state": {"method": "r²SCAN", "program": "dft", "energy_above_hull_meV_per_atom": 14, "magnetic_order": "antiferromagnetic"}, "notes_on_the_results": {"notes": ["Every transition is moved up by 1.40 eV, which makes the least direct gap 2.23 eV, as in HSE06. The band gap in HSE06 is 2.20 eV, and without phonons nothing is absorbed between the two.", "The transition across r²SCAN's least direct gap is weak: its Kane energy 2|p|²/m is 0.06 eV, as a mean over polarisations. No transition at that point up to 3.0 eV higher has a mean Kane energy of 1 eV. But absorption is strong just above that gap, so the transition across the least direct gap doesn't describe the edge.", "Up to 9 eV, the mean ε₂, smoothed, has peaks of 3.2 at 2.7 eV and 0.84 at 6.0 eV.", "The mean index rises by 0.1334 from 656 to 486 nm, for an Abbe number of 8.4, which doesn't count, since the crystal absorbs at or near those wavelengths.", "Sunlight (AM1.5G) offers 10.6 mA/cm² above the band gap of 2.20 eV, of which a film 500 nm thick on a mirror, with no reflection at its front, absorbs 9.7. With only the radiative loss of a perfect absorber with that gap, a film's efficiency would be 17.0%. That is as uncertain as the absorption near the edge.", "The shift exceeds the gap that it corrects, so the strength of the absorption near the edge is uncertain. Where that absorption is strong, the index is uncertain too, even at long wavelengths. In a magnet one shift for all transitions is crude, and those within an ion's own shell, which colour many such crystals, are missing. Local fields, which are strong in a molecule or a molecular ion, would lower the index most along its bonds, and can halve the birefringence.", "The remaining notes are on the crystal's structure and ground state.", "The crystal's relaxation moved far from the starting structure.", "Without a U, the gap in r²SCAN of a compound with moments on an open d shell can be several times too narrow."]}, "run_times": {"this_property": ["HSE06 single point with band energies (38 atoms, 18 k-points, bands at 6 k-points, spin-polarised): 59 s on 32 vCPUs (AMD EPYC).", "r²SCAN single point with independent-particle optics, 2 runs (38 atoms, 90 k-points, spin-polarised): 2.3 min (1 k-point for the optics, 48 empty bands) and 73 min (109 empty bands) on 16 vCPUs (AMD EPYC).", "Together these used 21 vCPU-hours."]}}